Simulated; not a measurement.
{"formula": "KAmAsS4", "space_group": "P2_1/m", "property": "relaxed structure and formation energy", "method": {"name": "r²SCAN+rVV10", "program": "dft", "known_error": "On compounds of Pa to Cm in our tests, with or without rVV10, it missed over 50 measured formation enthalpies by 0.07 to 0.08 eV per atom and 147 volumes by 2.2% on average."}, "notes": ["DFT took every step of the relaxation. No distortion of lower symmetry was looked for, except any that an order of spins or orbitals brings, so the crystal may be unstable against one.", "The values with spin–orbit coupling rest on a further run, with no atom moved and the spins started along c. All the others leave it out. With Pa to Cm we haven't tested the coupling's effect on the formation energy against measurement, and it can differ much between functionals and between programs.", "The hull is built from a list of measured and predicted phases of these elements, in the same method. Most of those were relaxed by a learned potential and then loosely by DFT, which in a few left the potential's cell as it was.", "In our tests the cohesive energies of Th to Cm missed by up to 1 eV per atom.", "The density takes Am's mass number as 243.", "A label such as S1 counts that element's sites, in the structure's order.", "Our list of phases has no other structure of this formula, so none was compared.", "Nearly all the compounds of Am from which the hull is built are copies of like elements' compounds, so a missing competing phase is likelier than usual.", "A partly filled 5f shell has several states in r²SCAN, and a calculation can end in one that is up to 0.1 eV per atom above the lowest, with another gap and another ranking of the magnetic orders. In our tests against measurement, r²SCAN bound trivalent americium too weakly, by about 0.8 eV for each Am atom, and tetravalent by 0.4. So it can make americium divalent where it really isn't.", "The moments on americium are the spins alone, without the orbital moment. In trivalent americium, the usual kind, the orbital moment cancels the spin, so americium may really have no moment.", "Americium has no stable isotope, so this crystal is radioactive.", "With spin–orbit coupling a gap in r²SCAN+rVV10 is usually too narrow, so it needn't be nearer the real one than the gap without.", "r²SCAN+rVV10 can choose the wrong magnetic order, or give one to a crystal that really has none."], "structure": {"cell": {"a": 6.656, "b": 6.651, "c": 8.576, "beta": 107.71}, "sites": [["K", "2e", 0.2279, 0.25, 0.4327], ["Am", "2e", 0.2745, 0.25, 0.9497], ["As", "2e", 0.7104, 0.25, 0.8067], ["S", "2e", 0.8977, 0.25, 0.0645], ["S", "2e", 0.915, 0.25, 0.6516], ["S", "4f", 0.5039, 0.0086, 0.2336]], "relaxed_in": "r²SCAN+rVV10", "before_relaxation": {"source": "a guess, made by putting other elements into another crystal's structure, with its cell estimated from like compounds, by learned potentials and a fit to DFT's volumes", "space_group": "P2_1/m", "cell": {"a": 6.841, "b": 6.824, "c": 8.905, "beta": 106.81}, "sites": [["K", "2e", 0.2441, 0.25, 0.4397], ["Am", "2e", 0.2657, 0.25, 0.9473], ["As", "2e", 0.7128, 0.25, 0.8127], ["S", "2e", 0.8921, 0.25, 0.0633], ["S", "2e", 0.9091, 0.25, 0.6555], ["S", "4f", 0.4957, 0.0046, 0.2279]]}}, "values": {"formation_energy_eV_per_atom": -1.109, "energy_above_hull_meV_per_atom": 78, "cohesive_energy_eV_per_atom": 3.81, "band_gap_eV": 0.23, "gap_is_direct": true, "least_direct_gap_eV": 0.23, "density_g_per_cm3": 4.46, "volume_Å3_per_atom": 25.83, "magnetic_order": "antiferromagnetic", "kind_of_order_is_decided_in_this_method": true, "net_moment_μB_per_formula_unit": 0.0, "formation_energy_with_spin_orbit_eV_per_atom": -1.093, "band_gap_with_spin_orbit_eV": 0.0, "dimensions_of_bonding": 3, "is_polar": false, "nearest_neighbours_Å": {"As–S": 2.17, "Am–S": 2.92, "K–S": 3.2}, "neighbours": {"K": "8 S at 3.20 to 3.47 Å", "Am": "8 S (6 at 2.92 to 3.00 and 2 at 3.51 Å) [1 more S at 3.96 Å]", "As": "4 S (1 at 2.17, 1 at 2.18 and 2 at 2.19 Å) [AsS₄ tetrahedron, angles 103 to 114°]", "S1": "1 As at 2.18 Å, 3 Am (1 at 2.96 and 2 at 3.51 Å) and 1 K at 3.25 Å", "S2": "1 As at 2.17 Å, 1 Am at 2.92 Å and 3 K (1 at 3.20 and 2 at 3.47 Å)", "S3": "1 As at 2.19 Å, 2 Am at 2.93 and 3.00 Å and 2 K at 3.28 and 3.35 Å"}, "shortest_distances_of_other_pairs_Å": {"Am–As": 3.48, "K–As": 3.79}, "lowest_mixture_of_other_formulas": [{"formula": "KAsS2", "space_group": "Cc", "share_of_atoms": 0.571, "formation_energy_eV_per_atom": -0.784, "structure_is_by_analogy": true}, {"formula": "AmS2", "space_group": "P2_1/c", "share_of_atoms": 0.429, "formation_energy_eV_per_atom": -1.724, "structure_is_by_analogy": true}], "energy_above_that_mixture_meV_per_atom": 78}, "notes_on_the_results": {"notes": ["Through its 8 S, Am shares edges with 4 Am and 4 As, and corners with 2 Am. Through its 4 S, As shares edges with 4 Am. That count leaves out K.", "The formation energy is relative to bcc K, double hcp Am (antiferromagnetic in r²SCAN+rVV10, unlike the real metal), grey As and orthorhombic S₈.", "The relaxed crystal is itself among the listed phases, one built by analogy with a form of KEuAsS₄.", "Its gap is called direct or indirect in the zone of the magnetic cell, which is twice as large as the crystal's primitive cell and folds its bands. r²SCAN puts the filled 5f levels of americium too high and the empty ones too low, so the real gap may be much wider than r²SCAN's.", "With spin–orbit coupling any gap is at most 0.02 eV."]}, "run_times": {"relaxation_and_ground_state": ["r²SCAN+rVV10 single point (14 atoms, 24 k-points, spin-polarised): 99 s on 4 vCPUs (Intel Xeon).", "r²SCAN+rVV10 single point, 19 runs (spin-polarised): from 17 s (14 atoms, 120 k-points, light settings) to 2.7 min (14 atoms, 144 k-points, light settings) on 16 vCPUs, summing to 21 min.", "r²SCAN+rVV10 relaxation, 2 runs (spin-polarised): 4.2 min (14 atoms, 96 k-points, 8 steps) and 10 min (28 atoms, 144 k-points, 4 steps) on 16 vCPUs (Intel Xeon).", "r²SCAN+rVV10 single point with band energies, 3 runs (28 atoms, spin-polarised): from 34 s (3×3×3 k-mesh, bands at 14 k-points) to 5.5 min (144 k-points, bands at 139 k-points) on 16 vCPUs, summing to 11 min.", "r²SCAN+rVV10+SOC single point with band energies (28 atoms, 3×3×3 k-mesh, bands at 14 k-points): 6.2 min on 16 vCPUs (AMD EPYC).", "Together these used 14 vCPU-hours."]}}